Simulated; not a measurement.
{"formula": "RbK2CuF6", "space_group": "P2_1/c", "property": "band gap", "method": {"name": "HSE06, without phonons or spin–orbit coupling", "program": "dft", "known_error": "In our tests on 44 magnetic insulators of 3d metals, HSE06 missed the measured gap, mostly an edge of absorption, by 0.7 eV on average, and was usually too wide."}, "notes": ["Whether the gap is direct is judged in the zone of the magnetic cell, which is twice as large as the crystal's primitive cell and folds its bands.", "Excitations within a partly filled d shell can absorb light far below this gap.", "The remaining notes are on the crystal's structure and ground state.", "r²SCAN can choose the wrong magnetic order, or give one to a crystal that really has none."], "caution": "The crystal's structure or ground state is in some doubt; see the notes after the results.", "values": {"band_gap_eV": 4.32, "gap_type": "direct", "least_direct_gap_eV": 4.32}, "structure": {"cell": {"a": 6.079, "b": 6.411, "c": 10.544, "beta": 124.85}, "sites": [["Rb", "2a", 0, 0, 0], ["K", "4e", 0.2275, 0.0546, 0.7456], ["Cu", "2d", 0.5, 0, 0.5], ["F", "4e", 0.2046, 0.1621, 0.4577], ["F", "4e", 0.2771, 0.7423, 0.9259], ["F", "4e", 0.4074, 0.0581, 0.2988]], "relaxed_in": "r²SCAN", "starting_structure": "a calculated one from the Alexandria database"}, "ground_state": {"method": "r²SCAN", "program": "dft", "energy_above_hull_meV_per_atom": 27, "band_gap_eV": 2.3, "magnetic_order": "antiferromagnetic", "kind_of_order_is_decided_in_this_method": false}, "notes_on_the_results": {"notes": ["The remaining notes are on the crystal's structure and ground state.", "The magnetic order is undecided, since the lowest states are too close to rank with confidence.", "The gap depends on the order: in r²SCAN and on the same k-points, another state, with a net moment of 2.0 μB per formula unit, has a gap that is 0.13 eV narrower."]}, "run_times": {"this_property": ["HSE06 single point with band energies (40 atoms, 12 k-points, bands at 7 k-points, spin-polarised): 89 s on 32 vCPUs (Intel Xeon)."]}}